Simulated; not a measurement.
{"formula": "MgNiPdZn", "space_group": "I-4m2", "property": "orbital make-up of the electronic states", "method": {"name": "r²SCAN, with Löwdin's projections of the states", "program": "our DFT code", "known_error": "In our tests on 61 crystals, our DFT code and VASP agreed within 0.05 eV on a centre and 1 point on a share nine times in ten, but another choice of orbitals often changes a share by 10 to 60% of itself, and typically moves a centre by 0.1 eV, or by 0.3 for an early metal's d and 0.7 for a metal's p."}, "notes": ["Our DFT code projects the states on free atoms' orbitals, made orthogonal by Löwdin's method, and our own script averages over energy, so counts and shares are approximate.", "A shell's centre is the mean energy of the middle 80% of its filled states, over all its element's atoms, and its marks are the means around their 10% and 90% points. Its count includes its share of the bonds, so a formally empty shell has one too.", "In our tests against measurement (in arXiv:1505.05245 and arXiv:2007.11150), r²SCAN put the d states of Zn and Cd 1.6 to 3.2 eV too high.", "Energies are from the Fermi level, and states are counted down to −12 eV, or −17 for Zn 3d. A shell may have gaps between its marks, so its centre is a mean and needn't be a level. Weight in a distant band can pull a mark far out, and the centre too.", "Densities of states are of both spins, and are converged to about 5%, except beside narrow peaks and in dips. Those at the Fermi level are averaged over about 0.1 eV, so beside a steep edge they take in its tail."], "caution": "Some of these results are doubtful; see the notes after them.", "values": {"filled_shells": {"Ni 3d": {"electrons_per_atom": 9.1, "centre_eV": -1.45, "lower_mark_eV": -2.8, "upper_mark_eV": -0.9}, "Pd 4d": {"electrons_per_atom": 9.6, "centre_eV": -3.53, "lower_mark_eV": -5.0, "upper_mark_eV": -2.0}, "Zn 3d": {"electrons_per_atom": 10.0, "centre_eV": -7.32, "lower_mark_eV": -7.5, "upper_mark_eV": -6.9}}, "states_at_the_fermi_level_per_eV_per_atom": 0.24, "mean_states_per_eV_per_atom_in_ranges_from_the_fermi_level": {"−1.5 to 0 eV": 1.22, "−0.3 to 0 eV": 0.26, "0 to 0.3 eV": 0.24, "0 to 1.5 eV": 0.33}, "shares_at_the_fermi_level_percent": {"Ni 3d": 29, "Pd 4d": 9, "Zn 3d": 1, "the rest": 62}, "states_at_the_fermi_level_per_eV_per_atom_of_its_element": {"Ni 3d": 0.28, "Pd 4d": 0.087, "Zn 3d": 0.007}}, "structure": {"cell": {"a": 4.041, "c": 6.674}, "sites": [["Mg", "2a", 0, 0, 0], ["Ni", "2c", 0, 0.5, 0.25], ["Pd", "2d", 0, 0.5, 0.75], ["Zn", "2b", 0, 0, 0.5]], "relaxed_in": "r²SCAN", "starting_structure": "a calculated one from the Alexandria database"}, "ground_state": {"method": "r²SCAN", "program": "our DFT code", "energy_above_hull_meV_per_atom": 90, "magnetic_order": "none"}, "notes_on_the_results": {"notes": ["Within 1.5 eV of the Fermi level the density of states, per eV and atom and averaged over about 0.1 eV, is highest (3.87) at −1.30 eV. It stays above half of that from −1.48 to −1.07 eV. Within 1.5 eV of the Fermi level it is lowest (0.24) at +0.05 eV.", "The rest of the states lies in shells that aren't named, such as most elements' outer s, or in no orbital, as between the atoms. At the Fermi level it is so large that the named shells are a poor description. Most metals' empty p shells aren't projected on, so their neighbours' counts and shares take in part of that weight."]}, "run_times": {"this_property": ["Our DFT code, r²SCAN single point with density of states (4 atoms, 11×11×11 k-mesh, 20×20×20 k-mesh for the density of states): 58 s on 4 vCPUs (Intel Xeon)."]}}